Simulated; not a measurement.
{"formula": "Tl5IF8", "space_group": "I-4", "property": "relaxed structure and formation energy", "method": {"name": "r²SCAN", "program": "our DFT code", "known_error": "On oxides and halides in our tests, it missed measured formation enthalpies by 0.07 eV per atom and volumes by 1% on average. Its competing phases and elements may have used any of our builds. Put on one zero, their energies agreed within 0.13 meV per atom in nine of ten, but about one magnetic run in fifty ended in another state."}, "notes": ["The values with spin–orbit coupling rest on a further run, with no atom moved. All the others leave it out. In our tests on six compounds, our DFT code and VASP differed by 0.01 eV per atom on average in the coupling's effect on the formation energy.", "The hull is built from a list of measured and predicted phases of these elements, in the same method. Most of those were relaxed by a learned potential and then loosely by DFT, which in a few left the potential's cell as it was.", "Without spin–orbit coupling, which lowers free atoms of Tl, Pb, Bi and Po, the cohesive energy is too high.", "A label such as Tl1 counts that element's sites, in the structure's order.", "The formation energy is relative to hcp Tl, solid I₂ and F₂ molecules.", "Our list of phases has no other structure of this formula, so none was compared.", "The gap of a halide in r²SCAN is typically 25 to 35% too narrow, by our tests."], "structure": {"cell": {"a": 7.834, "c": 9.746}, "sites": [["Tl", "2a", 0, 0, 0], ["Tl", "8g", 0.0584, 0.2545, 0.618], ["I", "2c", 0, 0.5, 0.25], ["F", "8g", 0.0448, 0.308, 0.8679], ["F", "8g", 0.072, 0.2501, 0.2475]], "relaxed_in": "r²SCAN", "before_relaxation": {"source": "a calculated one from the Alexandria database", "space_group": "I-4", "cell": {"a": 8.086, "c": 10.082}, "sites": [["Tl", "2a", 0, 0, 0], ["Tl", "8g", 0.0381, 0.2562, 0.6207], ["I", "2c", 0, 0.5, 0.25], ["F", "8g", 0.0311, 0.305, 0.8667], ["F", "8g", 0.0567, 0.2525, 0.2493]]}}, "values": {"formation_energy_eV_per_atom": -1.779, "energy_above_hull_meV_per_atom": 79, "cohesive_energy_eV_per_atom": 3.11, "band_gap_eV": 2.99, "gap_is_direct": false, "least_direct_gap_eV": 3.19, "density_g_per_cm3": 7.22, "volume_Å3_per_atom": 21.36, "magnetic_order": "none", "formation_energy_with_spin_orbit_eV_per_atom": -1.715, "band_gap_with_spin_orbit_eV": 2.91, "least_direct_gap_with_spin_orbit_eV": 3.07, "dimensions_of_bonding": 3, "is_polar": false, "nearest_neighbours_Å": {"I–F": 2.04, "Tl–F": 2.47}, "neighbours": {"Tl1": "8 F (4 at 2.76 and 4 at 3.16 Å)", "Tl2": "3 F (1 at 2.47, 1 at 2.51 and 1 at 2.52 Å) [distorted TlF₃ trigonal pyramid]", "I": "4 F at 2.04 Å [IF₄ square]", "F1": "4 Tl at 2.47 to 2.76 Å", "F2": "1 I at 2.04 Å and 4 Tl (1 at 3.10, 2 at 3.16 and 1 at 3.24 Å)"}, "shortest_distances_of_other_pairs_Å": {"Tl–Tl": 3.7}, "lowest_mixture_of_other_formulas": [{"formula": "Tl3F5", "space_group": "Pnma", "share_of_atoms": 0.914, "formation_energy_eV_per_atom": -2.007, "structure_is_from": "Alexandria"}, {"formula": "TlI3", "space_group": "Pnma", "share_of_atoms": 0.057, "formation_energy_eV_per_atom": -0.398, "structure_is_from": "the Materials Project"}, {"formula": "I2", "share_of_atoms": 0.029}], "energy_above_that_mixture_meV_per_atom": 79}, "notes_on_the_results": {"notes": ["DFT reaches this structure both by itself and after a learned potential has taken the relaxation's first steps. No distortion of lower symmetry was looked for, except any that an order of spins or orbitals brings, so the crystal may be unstable against one.", "Through its 8 F, Tl1 shares corners with 12 Tl and 4 I. Through its 3 F, Tl2 shares edges with 3 Tl, and corners with 3 Tl (Tl–F–Tl 103 to 137°). Through its 4 F, I shares corners with 4 Tl.", "The relaxed crystal is itself among the listed phases, one from Alexandria.", "No moments survive from a start with parallel spins.", "The band gap is indirect, from Γ to the zone-boundary point k = (0.5, 0.5, 0). The least direct gap lies at the zone-boundary point k = (0.5, 0.5, 0). Here k is in the reciprocal axes of the conventional cell."]}, "run_times": {"relaxation_and_ground_state": ["The learned potential PET-MAD, first guess at the structure, which DFT may not use (14 atoms): 11 s on 4 vCPUs (AMD EPYC).", "Our DFT code, r²SCAN single point, 3 runs (14 atoms, 3×3×3 k-mesh): from 9 s to 19 s (spin-polarised) on 4 vCPUs (Intel Xeon), summing to 45 s.", "Our DFT code, r²SCAN relaxation, 3 runs (14 atoms): from 18 s (16 k-points, 5 steps) to 25 s (3×3×3 k-mesh, 4 steps) on 4 vCPUs (Intel Xeon), summing to 66 s.", "Our DFT code, r²SCAN relaxation (14 atoms, 5×5×5 k-mesh, 2 steps): 8 s on 16 vCPUs (Intel Xeon).", "Our DFT code, r²SCAN single point with band energies, 2 runs (14 atoms, 3×3×3 k-mesh): 12 s (bands at 8 k-points) and 21 s (bands at 45 k-points) on 4 vCPUs (Intel Xeon).", "Our DFT code, r²SCAN+SOC single point with band energies (14 atoms, 3×3×3 k-mesh, bands at 10 k-points): 12 s on 16 vCPUs (Intel Xeon).", "Together these used 16 vCPU-minutes."]}}